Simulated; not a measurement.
{"material": "Y(0001) on C(110) (diamond structure)", "family": "metal films on ceramics with which they would react", "design": {"metal": "Y(0001)", "substrate": "diamond(110)"}, "interface": "Y(0001) on C(110) (diamond structure)", "metal_structure": "hcp", "model": "A clean film on a clean face, at 0 K. It is strained to a common cell with at least six of its atoms to a layer, and never to a smaller one or a multiple of that, even where the two lattices match, so it usually meets the face at many different sites. The work of adhesion is the work to part them, or twice the metal's surface energy if that is less. The contact angle follows from it by the Young–Dupré equation.", "method": "r²SCAN+rVV10 with PAW at 450 eV, in the DFT code. The learned potential PET-MAD searched for the face's reconstruction and the film's placing, and DFT relaxed the lowest that it found, with the ceramic's lower half held and the film's outer layers rigid. There is no dipole correction. Each material's crystal and surface energy, and an insulator's band edges, were calculated once beforehand, and aren't among this design's timed runs.", "check_against_measurements": {"summary": "This method failed its check. On 45 pairs that would react, changes in the work of adhesion were 1.3 J/m² from those of liquid drops, mostly read at second hand, where 0.45 was allowed and predicting none gives 0.94. Under half of the large changes had the right sign. The drops' works were divided by 0.78, for temperature. A real drop lies on the products of its reaction, while this film lies on the unreacted crystal. The angle was not scored, and the height and any barrier are unchecked.", "properties": {}}, "known_limit": "The work to part is the strained film's, while the metal's surface energy is the unstrained one. The contact angle, the cap on the work of adhesion and any interface energy therefore mix the two, and may be biased where the strain changes the film's area by over 5%, as it does in this cell. The size of that bias wasn't calculated.", "work_of_adhesion_J_per_m2": 2.42, "work_to_part_J_per_m2": 4.77, "work_to_part_before_sides_relax_J_per_m2": 5.83, "work_to_part_by_PET_MAD_J_per_m2": 4.35, "given_back_as_sides_relax_J_per_m2": {"film": 0.11, "ceramic": 0.94}, "contact_angle_degrees": 0, "metal_surface_energy_J_per_m2": 1.21, "ceramic_surface_energy_mean_of_both_faces_J_per_m2": 5.98, "first_layer_above_highest_ceramic_atom_angstrom": 1.86, "first_layer_to_nearest_ceramic_atom": {"Y–C": {"least_angstrom": 2.22, "mean_angstrom": 2.3, "film_atoms": 10, "film_atoms_near_the_least": 10, "near_means_within_angstrom": 0.35}}, "in_the_top_angstrom_of_a_cell_of_the_bare_face": "4 C", "area_angstrom2": 107.4, "film_principal_strains": [-0.0296, -0.0492], "angle_as_laid_between_film_shortest_in_plane_bond_and_face_shortest_repeat_degrees": 25.2, "k_mesh": [4, 2, 1], "electron_barrier_with_HSE06_edges_eV": 4.15, "ceramic_HSE06_gap_on_its_mesh_eV": 5.34, "barrier_range_over_the_middle_atoms_eV": 0.45, "barrier_definition": "The bulk's HSE06 conduction edge, lined up on the electrostatic potential at the slab's middle atoms, less the slab's r²SCAN+rVV10 Fermi level. The range is the span of those atoms' line-ups. That span is between single sites of a thin, relaxed slab, and isn't the mean's error. In 173 test designs the innermost atoms alone moved the mean by at most about 0.25 eV.", "bulk_HSE06_and_r2SCAN_edges_seconds_on_16_CPUs": 7, "structure_relaxed_by_PET_MAD": {"cell_angstrom": [[5.032, 3.558, 0.0], [-10.064, 14.232, 0.0], [0.0, 0.0, 29.18]], "elements": ["C", "C", "C", "C", "C", "C", "C", "C", "C", "C", "C", "C", "C", "C", "C", "C", "C", "C", "C", "C", "C", "C", "C", "C", "C", "C", "C", "C", "C", "C", "C", "C", "C", "C", "C", "C", "C", "C", "C", "C", "C", "C", "C", "C", "C", "C", "C", "C", "C", "C", "C", "C", "C", "C", "C", "C", "C", "C", "C", "C", "C", "C", "C", "C", "C", "C", "C", "C", "C", "C", "C", "C", "C", "C", "C", "C", "C", "C", "C", "C", "C", "C", "C", "C", "C", "C", "C", "C", "C", "C", "C", "C", "C", "C", "C", "C", "C", "C", "C", "C", "C", "C", "C", "C", "C", "C", "C", "C", "C", "C", "C", "C", "C", "C", "C", "C", "C", "C", "C", "C", "C", "C", "C", "C", "C", "C", "C", "C", "C", "C", "C", "C", "C", "C", "C", "C", "C", "C", "C", "C", "C", "C", "C", "C", "C", "C", "C", "C", "C", "C", "C", "C", "C", "C", "C", "C", "C", "C", "C", "C", "C", "C", "C", "C", "C", "C", "C", "C", "Y", "Y", "Y", "Y", "Y", "Y", "Y", "Y", "Y", "Y", "Y", "Y", "Y", "Y", "Y", "Y", "Y", "Y", "Y", "Y", "Y", "Y", "Y", "Y", "Y", "Y", "Y", "Y", "Y", "Y", "Y", "Y", "Y", "Y", "Y", "Y", "Y", "Y", "Y", "Y"], "positions_angstrom": [[-1.258, 9.891, 5.503], [-6.29, 9.891, 5.503], [-6.29, 13.449, 5.503], [3.774, 2.775, 5.503], [-1.258, 2.775, 5.503], [-1.258, 6.333, 5.503], [-3.774, 9.891, 5.503], [-3.774, 13.449, 5.503], [-8.805, 13.449, 5.503], [1.258, 2.775, 5.503], [1.258, 6.333, 5.503], [-3.774, 6.333, 5.503], [-2.516, 7.011, 5.5], [-2.516, 10.569, 5.5], [-2.516, 14.127, 5.5], [-7.547, 14.127, 5.5], [2.516, 3.453, 5.5], [2.516, 7.011, 5.5], [0.0, 10.569, 5.5], [-5.032, 10.569, 5.5], [-5.032, 14.127, 5.5], [-5.032, 17.685, 5.5], [0.0, 3.453, 5.5], [0.0, 7.011, 5.5], [-5.032, 8.039, 6.558], [-5.032, 11.598, 6.558], [-5.032, 15.156, 6.558], [0.0, 0.923, 6.558], [0.0, 4.481, 6.558], [0.0, 8.039, 6.558], [-2.516, 8.039, 6.558], [-2.516, 11.598, 6.558], [-7.548, 11.598, 6.558], [-7.548, 15.156, 6.558], [2.516, 4.481, 6.558], [-2.516, 4.481, 6.558], [-1.258, 8.861, 6.558], [-1.258, 12.419, 6.558], [-6.29, 12.419, 6.558], [-6.29, 15.977, 6.558], [3.774, 5.303, 6.558], [-1.258, 5.303, 6.558], [-3.774, 8.861, 6.558], [-3.774, 12.419, 6.558], [-3.774, 15.977, 6.558], [1.258, 1.745, 6.558], [1.258, 5.303, 6.558], [1.258, 8.861, 6.558], [-1.258, 9.788, 7.852], [-6.29, 9.788, 7.852], [-6.29, 13.346, 7.852], [3.774, 2.672, 7.852], [-1.258, 2.672, 7.852], [-1.258, 6.23, 7.852], [-3.774, 9.788, 7.852], [-3.774, 13.346, 7.852], [-8.806, 13.346, 7.852], [1.258, 2.672, 7.852], [1.258, 6.23, 7.852], [-3.774, 6.23, 7.852], [-2.516, 7.113, 7.852], [-2.516, 10.671, 7.852], [-2.516, 14.229, 7.852], [-7.548, 14.229, 7.852], [2.516, 3.555, 7.852], [2.516, 7.113, 7.852], [0.0, 10.671, 7.852], [-5.032, 10.671, 7.852], [-5.032, 14.229, 7.852], [-5.032, 17.787, 7.852], [0.0, 3.555, 7.852], [0.0, 7.113, 7.852], [-5.032, 8.006, 9.108], [-5.032, 11.564, 9.108], [-5.032, 15.122, 9.108], [-0.0, 0.89, 9.108], [-0.0, 4.448, 9.108], [0.0, 8.006, 9.108], [-2.516, 8.006, 9.108], [-2.516, 11.564, 9.108], [-7.548, 11.564, 9.108], [-7.548, 15.122, 9.108], [2.516, 4.448, 9.108], [-2.516, 4.448, 9.108], [-3.774, 8.895, 9.108], [-3.774, 12.453, 9.108], [-8.806, 12.453, 9.108], [1.258, 1.779, 9.108], [1.258, 5.337, 9.108], [-3.774, 5.337, 9.108], [-1.258, 8.895, 9.108], [-6.29, 8.895, 9.108], [-6.29, 12.453, 9.108], [-6.29, 16.011, 9.108], [-1.258, 1.779, 9.108], [-1.258, 5.337, 9.108], [-1.26, 9.783, 10.37], [-6.29, 9.784, 10.371], [-6.298, 13.343, 10.383], [3.777, 2.667, 10.371], [-1.254, 2.669, 10.384], [-1.255, 6.227, 10.352], [-3.778, 9.779, 10.365], [-3.777, 13.346, 10.375], [-8.807, 13.341, 10.387], [1.261, 2.669, 10.377], [1.26, 6.225, 10.35], [-3.773, 6.231, 10.38], [-2.514, 7.115, 10.371], [-2.519, 10.673, 10.352], [-2.519, 14.231, 10.383], [-7.552, 14.236, 10.37], [2.523, 3.559, 10.382], [2.516, 7.117, 10.371], [-0.002, 10.668, 10.379], [-5.035, 10.676, 10.352], [-5.035, 14.233, 10.373], [-5.031, 17.793, 10.39], [0.002, 3.554, 10.376], [0.003, 7.121, 10.366], [-5.036, 7.998, 11.654], [-5.041, 11.578, 11.604], [-5.036, 15.123, 11.644], [0.008, 0.92, 11.674], [0.002, 4.463, 11.635], [0.003, 8.041, 11.632], [-2.514, 8.01, 11.64], [-2.519, 11.575, 11.599], [-7.554, 11.561, 11.671], [-7.55, 15.139, 11.637], [2.524, 4.475, 11.648], [-2.513, 4.474, 11.634], [-3.778, 8.856, 11.631], [-3.777, 12.438, 11.632], [-3.782, 15.985, 11.667], [1.261, 1.781, 11.653], [1.265, 5.325, 11.601], [1.261, 8.902, 11.656], [-1.259, 8.886, 11.639], [-1.26, 12.429, 11.632], [-6.299, 12.427, 11.649], [-6.288, 16.001, 11.637], [3.779, 5.342, 11.671], [-1.253, 5.329, 11.601], [-1.301, 9.815, 12.884], [-6.269, 9.798, 12.876], [-6.298, 13.37, 12.929], [3.778, 2.724, 12.81], [-1.277, 2.732, 12.929], [-1.227, 6.265, 12.773], [-3.786, 9.85, 12.83], [-3.774, 13.318, 12.904], [-8.813, 13.362, 12.91], [1.272, 2.723, 12.876], [1.255, 6.284, 12.74], [-3.753, 6.24, 12.945], [-2.473, 7.081, 12.894], [-2.543, 10.628, 12.77], [-2.502, 14.169, 12.928], [-7.549, 14.177, 12.803], [2.525, 3.542, 12.921], [2.494, 7.103, 12.876], [-0.026, 10.656, 12.943], [-5.029, 10.618, 12.752], [-5.044, 14.186, 12.854], [-5.023, 17.77, 12.929], [-0.001, 3.585, 12.912], [0.013, 7.054, 12.851], [-4.085, 14.585, 14.903], [-0.662, 14.989, 14.736], [-6.261, 17.105, 15.028], [-2.678, 17.571, 15.014], [-8.199, 19.735, 14.733], [-4.807, 20.074, 14.908], [-10.268, 22.86, 14.677], [-6.84, 22.997, 14.672], [-12.158, 26.005, 14.663], [-8.672, 26.097, 14.641], [-4.344, 16.445, 17.998], [-0.782, 16.801, 17.939], [-6.446, 19.211, 17.916], [-2.886, 19.587, 18.017], [-8.419, 22.037, 17.84], [-4.92, 22.397, 17.93], [-10.38, 24.928, 17.844], [-6.892, 25.256, 17.866], [-2.276, 13.607, 17.866], [-8.835, 28.17, 17.855], [-4.211, 14.375, 20.838], [-0.689, 14.731, 20.838], [-6.224, 17.222, 20.838], [-2.701, 17.577, 20.838], [-8.236, 20.068, 20.838], [-4.714, 20.424, 20.838], [-10.249, 22.914, 20.838], [-6.727, 23.27, 20.838], [-12.262, 25.761, 20.838], [-8.74, 26.117, 20.838], [-4.379, 16.391, 23.68], [-0.856, 16.747, 23.68], [-6.391, 19.238, 23.68], [-2.869, 19.594, 23.68], [-8.404, 22.084, 23.68], [-4.882, 22.44, 23.68], [-10.417, 24.931, 23.68], [-6.895, 25.286, 23.68], [-2.366, 13.545, 23.68], [-8.907, 28.133, 23.68]]}, "structure_relaxed_by_DFT": {"cell_angstrom": [[5.032, 3.558, 0.0], [-10.064, 14.232, 0.0], [0.0, 0.0, 29.18]], "elements": ["C", "C", "C", "C", "C", "C", "C", "C", "C", "C", "C", "C", "C", "C", "C", "C", "C", "C", "C", "C", "C", "C", "C", "C", "C", "C", "C", "C", "C", "C", "C", "C", "C", "C", "C", "C", "C", "C", "C", "C", "C", "C", "C", "C", "C", "C", "C", "C", "C", "C", "C", "C", "C", "C", "C", "C", "C", "C", "C", "C", "C", "C", "C", "C", "C", "C", "C", "C", "C", "C", "C", "C", "C", "C", "C", "C", "C", "C", "C", "C", "C", "C", "C", "C", "C", "C", "C", "C", "C", "C", "C", "C", "C", "C", "C", "C", "C", "C", "C", "C", "C", "C", "C", "C", "C", "C", "C", "C", "C", "C", "C", "C", "C", "C", "C", "C", "C", "C", "C", "C", "C", "C", "C", "C", "C", "C", "C", "C", "C", "C", "C", "C", "C", "C", "C", "C", "C", "C", "C", "C", "C", "C", "C", "C", "C", "C", "C", "C", "C", "C", "C", "C", "C", "C", "C", "C", "C", "C", "C", "C", "C", "C", "C", "C", "C", "C", "C", "C", "Y", "Y", "Y", "Y", "Y", "Y", "Y", "Y", "Y", "Y", "Y", "Y", "Y", "Y", "Y", "Y", "Y", "Y", "Y", "Y", "Y", "Y", "Y", "Y", "Y", "Y", "Y", "Y", "Y", "Y", "Y", "Y", "Y", "Y", "Y", "Y", "Y", "Y", "Y", "Y"], "positions_angstrom": [[-1.258, 9.891, 5.503], [-6.29, 9.891, 5.503], [-6.29, 13.449, 5.503], [3.774, 2.775, 5.503], [-1.258, 2.775, 5.503], [-1.258, 6.333, 5.503], [-3.774, 9.891, 5.503], [-3.774, 13.449, 5.503], [-8.805, 13.449, 5.503], [1.258, 2.775, 5.503], [1.258, 6.333, 5.503], [-3.774, 6.333, 5.503], [-2.516, 7.011, 5.5], [-2.516, 10.569, 5.5], [-2.516, 14.127, 5.5], [-7.547, 14.127, 5.5], [2.516, 3.453, 5.5], [2.516, 7.011, 5.5], [0.0, 10.569, 5.5], [-5.032, 10.569, 5.5], [-5.032, 14.127, 5.5], [-5.032, 17.685, 5.5], [0.0, 3.453, 5.5], [0.0, 7.011, 5.5], [-5.032, 8.039, 6.558], [-5.032, 11.598, 6.558], [-5.032, 15.156, 6.558], [0.0, 0.923, 6.558], [0.0, 4.481, 6.558], [0.0, 8.039, 6.558], [-2.516, 8.039, 6.558], [-2.516, 11.598, 6.558], [-7.548, 11.598, 6.558], [-7.548, 15.156, 6.558], [2.516, 4.481, 6.558], [-2.516, 4.481, 6.558], [-1.258, 8.861, 6.558], [-1.258, 12.419, 6.558], [-6.29, 12.419, 6.558], [-6.29, 15.977, 6.558], [3.774, 5.303, 6.558], [-1.258, 5.303, 6.558], [-3.774, 8.861, 6.558], [-3.774, 12.419, 6.558], [-3.774, 15.977, 6.558], [1.258, 1.745, 6.558], [1.258, 5.303, 6.558], [1.258, 8.861, 6.558], [-1.258, 9.788, 7.852], [-6.29, 9.788, 7.852], [-6.29, 13.346, 7.852], [3.774, 2.672, 7.852], [-1.258, 2.672, 7.852], [-1.258, 6.23, 7.852], [-3.774, 9.788, 7.852], [-3.774, 13.346, 7.852], [-8.806, 13.346, 7.852], [1.258, 2.672, 7.852], [1.258, 6.23, 7.852], [-3.774, 6.23, 7.852], [-2.516, 7.113, 7.852], [-2.516, 10.671, 7.852], [-2.516, 14.229, 7.852], [-7.548, 14.229, 7.852], [2.516, 3.555, 7.852], [2.516, 7.113, 7.852], [0.0, 10.671, 7.852], [-5.032, 10.671, 7.852], [-5.032, 14.229, 7.852], [-5.032, 17.787, 7.852], [0.0, 3.555, 7.852], [0.0, 7.113, 7.852], [-5.032, 8.006, 9.108], [-5.032, 11.564, 9.108], [-5.032, 15.122, 9.108], [0.0, 0.89, 9.108], [0.0, 4.448, 9.108], [0.0, 8.006, 9.108], [-2.516, 8.006, 9.108], [-2.516, 11.564, 9.108], [-7.548, 11.564, 9.108], [-7.548, 15.122, 9.108], [2.516, 4.448, 9.108], [-2.516, 4.448, 9.108], [-3.774, 8.895, 9.108], [-3.774, 12.453, 9.108], [-8.806, 12.453, 9.108], [1.258, 1.779, 9.108], [1.258, 5.337, 9.108], [-3.774, 5.337, 9.108], [-1.258, 8.895, 9.108], [-6.29, 8.895, 9.108], [-6.29, 12.453, 9.108], [-6.29, 16.011, 9.108], [-1.258, 1.779, 9.108], [-1.258, 5.337, 9.108], [-1.259, 9.787, 10.373], [-6.287, 9.79, 10.371], [-6.297, 13.35, 10.377], [3.778, 2.669, 10.363], [-1.256, 2.667, 10.377], [-1.257, 6.228, 10.355], [-3.775, 9.787, 10.375], [-3.777, 13.353, 10.368], [-8.805, 13.344, 10.376], [1.261, 2.668, 10.369], [1.259, 6.225, 10.348], [-3.775, 6.232, 10.382], [-2.516, 7.113, 10.376], [-2.517, 10.672, 10.351], [-2.516, 14.232, 10.375], [-7.551, 14.234, 10.361], [2.523, 3.553, 10.376], [2.513, 7.111, 10.372], [0.0, 10.67, 10.382], [-5.034, 10.674, 10.349], [-5.035, 14.234, 10.36], [-5.03, 17.791, 10.382], [0.002, 3.546, 10.372], [0.001, 7.114, 10.374], [-5.036, 8.01, 11.664], [-5.042, 11.591, 11.604], [-5.032, 15.127, 11.628], [0.007, 0.909, 11.662], [0.004, 4.441, 11.627], [0.001, 8.035, 11.646], [-2.511, 8.017, 11.654], [-2.519, 11.594, 11.598], [-7.553, 11.57, 11.662], [-7.549, 15.136, 11.63], [2.528, 4.456, 11.639], [-2.521, 4.461, 11.635], [-3.776, 8.869, 11.651], [-3.779, 12.452, 11.618], [-3.777, 15.991, 11.648], [1.261, 1.777, 11.647], [1.265, 5.307, 11.603], [1.259, 8.893, 11.661], [-1.265, 8.883, 11.648], [-1.256, 12.441, 11.632], [-6.301, 12.441, 11.641], [-6.287, 15.999, 11.631], [3.78, 5.33, 11.665], [-1.254, 5.307, 11.608], [-1.305, 9.837, 12.875], [-6.279, 9.815, 12.884], [-6.288, 13.395, 12.921], [3.78, 2.726, 12.783], [-1.276, 2.714, 12.882], [-1.231, 6.267, 12.742], [-3.786, 9.903, 12.877], [-3.772, 13.339, 12.887], [-8.814, 13.354, 12.872], [1.283, 2.714, 12.845], [1.252, 6.289, 12.699], [-3.76, 6.245, 12.932], [-2.474, 7.066, 12.891], [-2.54, 10.639, 12.73], [-2.509, 14.18, 12.877], [-7.542, 14.168, 12.77], [2.52, 3.53, 12.91], [2.498, 7.082, 12.885], [-0.024, 10.649, 12.926], [-5.035, 10.617, 12.714], [-5.046, 14.184, 12.794], [-5.014, 17.757, 12.896], [-0.004, 3.562, 12.905], [0.01, 7.017, 12.868], [-4.129, 14.553, 14.895], [-0.623, 14.992, 14.711], [-6.287, 17.192, 15.03], [-2.778, 17.645, 14.993], [-8.279, 19.737, 14.711], [-4.855, 20.143, 14.929], [-10.289, 22.909, 14.661], [-6.908, 23.027, 14.658], [-12.143, 25.958, 14.668], [-8.677, 26.029, 14.65], [-4.377, 16.41, 17.951], [-0.826, 16.73, 17.873], [-6.448, 19.224, 17.884], [-2.883, 19.578, 17.946], [-8.405, 22.059, 17.784], [-4.908, 22.405, 17.863], [-10.37, 24.921, 17.828], [-6.872, 25.252, 17.816], [-2.293, 13.561, 17.835], [-8.831, 28.149, 17.766], [-4.218, 14.329, 20.752], [-0.696, 14.685, 20.752], [-6.231, 17.175, 20.752], [-2.709, 17.531, 20.752], [-8.244, 20.022, 20.752], [-4.722, 20.378, 20.752], [-10.256, 22.868, 20.752], [-6.734, 23.224, 20.752], [-12.269, 25.715, 20.752], [-8.747, 26.07, 20.752], [-4.386, 16.345, 23.594], [-0.864, 16.701, 23.594], [-6.399, 19.192, 23.594], [-2.876, 19.547, 23.594], [-8.412, 22.038, 23.594], [-4.889, 22.394, 23.594], [-10.424, 24.884, 23.594], [-6.902, 25.24, 23.594], [-2.373, 13.499, 23.594], [-8.915, 28.087, 23.594]]}, "work_of_adhesion_is_capped": "The calculated work to part is larger than the metal's own work of cohesion, so the work of adhesion is the latter. The work to part is the interface's, and a margin of under about 0.1 J/m² doesn't settle which would break first.", "notes_on_the_results": {"warnings": ["The ceramic's top, from which the height is taken, is at its highest C, and 0.22 Å above the bare face's. Of the atoms in its outer 1 Å, 17 of 24 C have risen by 0.13 to 0.22 Å. The rest have kept their heights within 0.1 Å.", "By PET-MAD's energies of known phases, these two would react, by 0.49 eV an atom. This is their contact before any new phase has grown."]}, "run_times": ["search of a film's placings with PET-MAD (208 atoms): 127 s on 16 vCPUs (Intel Xeon).", "r²SCAN+rVV10 relaxation of a slab, 5 runs (40 to 208 atoms): 22 to 857 s each on 16 vCPUs (AMD EPYC, Intel Xeon).", "r²SCAN+rVV10 levels of a slab (208 atoms): 104 s on 16 vCPUs (AMD EPYC)."]}